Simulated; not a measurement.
{"series": "La on B's site in cubic BN, at each charge, as a scatterer of heat", "what_changes": "the charge", "about": "These values are gathered from the members' own records, and the series may have further members that aren't given here. A pair of members is compared in the methods that have both. The methods disagree on it if two put it in opposite orders, each by more than any stated margin, and it's otherwise too close to tell if one is within that margin. Signs are counted likewise. A percentage is null where the mean size is within the margin. Agreement between methods doesn't show that they're right.", "quantities": [{"quantity": "the thermal resistivity that 1e20 defects per cm³ add at 300 K, in m K/kW", "methods_and_checks": ["Each value is from VASP's force constants in that method, our T-matrix for one defect, and phono3py's Boltzmann equation, with our own sum over the three lowest branches. HSE06 and PBEsol take part of their force constants from r²SCAN, so the three aren't independent. Scattering by free carriers is left out, and for dopants that give them the measured added resistivity is typically four times r²SCAN's. For other impurities r²SCAN's is typically off by a factor of 1.6, either way. Both missed our pass mark of 1.5. Defects nearly always lower the conductivity, so the tally of signs says little here."], "members": [{"member": "a charge of +2", "r²SCAN": 2.92, "HSE06": 2.74, "PBEsol": 2.73}, {"member": "a charge of 0", "r²SCAN": 2.91, "HSE06": 2.68, "PBEsol": 2.72}], "agreement": {"all methods": {"on_each_member's_sign": {"agree": 2, "disagree": 0}, "on_each_pair's_order": {"agree": 1, "disagree": 0}}, "HSE06 against r²SCAN": {"on_each_member's_sign": {"agree": 2, "disagree": 0}, "on_each_pair's_order": {"agree": 1, "disagree": 0}, "mean_difference": -0.205, "mean_absolute_difference_as_percent_of_the_mean_size": 7.0, "mean_absolute_difference_in_changes_between_members_as_percent_of_their_mean_size": 500.0}, "PBEsol against r²SCAN": {"on_each_member's_sign": {"agree": 2, "disagree": 0}, "on_each_pair's_order": {"agree": 1, "disagree": 0}, "mean_difference": -0.19, "mean_absolute_difference_as_percent_of_the_mean_size": 6.5, "mean_absolute_difference_in_changes_between_members_as_percent_of_their_mean_size": 0.0}}}, {"quantity": "the fall in the conductivity, as a mean over directions, at 300 K with 1e20 defects per cm³, in per cent", "methods_and_checks": ["Each value is from VASP's force constants in that method, our T-matrix for one defect, and phono3py's Boltzmann equation, with our own sum over the three lowest branches. HSE06 and PBEsol take part of their force constants from r²SCAN, so the three aren't independent. Scattering by free carriers is left out, and for dopants that give them the measured added resistivity is typically four times r²SCAN's. For other impurities r²SCAN's is typically off by a factor of 1.6, either way. Both missed our pass mark of 1.5. Defects nearly always lower the conductivity, so the tally of signs says little here."], "members": [{"member": "a charge of +2", "r²SCAN": 69.7, "HSE06": 70.7, "PBEsol": 69.7}, {"member": "a charge of 0", "r²SCAN": 69.6, "HSE06": 70.2, "PBEsol": 69.6}], "agreement": {"margin": 1.0, "all methods": {"on_each_member's_sign": {"agree": 2, "disagree": 0}, "on_each_pair's_order": {"agree": 0, "disagree": 0, "too_close_to_tell": 1}}, "HSE06 against r²SCAN": {"on_each_member's_sign": {"agree": 2, "disagree": 0}, "on_each_pair's_order": {"agree": 0, "disagree": 0, "too_close_to_tell": 1}, "mean_difference": 0.8, "mean_absolute_difference_as_percent_of_the_mean_size": 1.1, "mean_absolute_difference_in_changes_between_members_as_percent_of_their_mean_size": null}, "PBEsol against r²SCAN": {"on_each_member's_sign": {"agree": 2, "disagree": 0}, "on_each_pair's_order": {"agree": 0, "disagree": 0, "too_close_to_tell": 1}, "mean_difference": 0.0, "mean_absolute_difference_as_percent_of_the_mean_size": 0.0, "mean_absolute_difference_in_changes_between_members_as_percent_of_their_mean_size": null}}}, {"quantity": "the guest's mean stiffness against being moved alone, as a change in per cent from that of the atom that it replaces", "methods_and_checks": ["Each value is from VASP's force constants in that method, our T-matrix for one defect, and phono3py's Boltzmann equation, with our own sum over the three lowest branches. HSE06 and PBEsol take part of their force constants from r²SCAN, so the three aren't independent. Scattering by free carriers is left out, and for dopants that give them the measured added resistivity is typically four times r²SCAN's. For other impurities r²SCAN's is typically off by a factor of 1.6, either way. Both missed our pass mark of 1.5."], "members": [{"member": "a charge of +2", "r²SCAN": 28.0, "HSE06": 26.0, "PBEsol": 24.0}, {"member": "a charge of 0", "r²SCAN": 17.0, "HSE06": 12.0, "PBEsol": 13.0}], "agreement": {"margin": 2.0, "all methods": {"on_each_member's_sign": {"agree": 2, "disagree": 0}, "on_each_pair's_order": {"agree": 1, "disagree": 0}}, "HSE06 against r²SCAN": {"on_each_member's_sign": {"agree": 2, "disagree": 0}, "on_each_pair's_order": {"agree": 1, "disagree": 0}, "mean_difference": -3.5, "mean_absolute_difference_as_percent_of_the_mean_size": 15.6, "mean_absolute_difference_in_changes_between_members_as_percent_of_their_mean_size": 27.3}, "PBEsol against r²SCAN": {"on_each_member's_sign": {"agree": 2, "disagree": 0}, "on_each_pair's_order": {"agree": 1, "disagree": 0}, "mean_difference": -4.0, "mean_absolute_difference_as_percent_of_the_mean_size": 17.8, "mean_absolute_difference_in_changes_between_members_as_percent_of_their_mean_size": 0.0}}}]}